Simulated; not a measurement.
{"formula": "Ba5Te4Se", "space_group": "Immm", "property": "electric field gradients and quadrupole couplings", "method": {"name": "r²SCAN+rVV10", "program": "dft", "known_error": "In our tests on 74 crystals, 83 quadrupole couplings of various elements lay typically 10% from the measured ones, and within 25% four times in five, though small ones can be far off."}, "notes": ["The gradients are for atoms at rest. Vzz is the tensor's principal value of largest size. A coupling is the size of eQVzz/h, for the isotope's tabulated quadrupole moment Q (Stone, IAEA, INDC(NDS)-0833, 2021). A site's number counts its element's sites in the structure's order.", "Spin–orbit coupling is left out, which can move the gradients at and beside Te. In our tests it moved some heavy elements' by next to nothing, and Bi's in Bi₂Se₃ by over half.", "The remaining notes are on the crystal's structure and ground state.", "The gap in r²SCAN+rVV10 is typically 20 to 30% too narrow, by our tests.", "With spin–orbit coupling a gap in r²SCAN+rVV10 is usually too narrow, so it needn't be nearer the real one than the gap without."], "caution": "Some of these results are doubtful; see the notes after them.", "values": {"sites": {"Ba1": {"Vzz_1e21_V_per_m2": 3.67, "asymmetry": 0.05, "Vzz_axis": "along b (towards a neighbouring Se)", "isotope": "137Ba", "quadrupole_coupling_size_MHz": 20.9, "highest_NQR_line_MHz": 10.5}, "Ba2": {"Vzz_1e21_V_per_m2": 0.84, "asymmetry": 0.98, "isotope": "137Ba", "quadrupole_coupling_size_MHz": 4.79, "highest_NQR_line_MHz": 2.75}, "Ba3": {"Vzz_1e21_V_per_m2": 0.79, "asymmetry": 0.27, "Vzz_axis": "along c", "isotope": "137Ba", "quadrupole_coupling_size_MHz": 4.49, "highest_NQR_line_MHz": 2.27}, "Te1": {"Vzz_1e21_V_per_m2": 0.59, "asymmetry": 0.85}, "Te2": {"Vzz_1e21_V_per_m2": 0.89, "asymmetry": 0.8}, "Se": {"Vzz_1e21_V_per_m2": 2.09, "asymmetry": 0.96}}}, "structure": {"cell": {"a": 4.894, "b": 6.948, "c": 24.544}, "sites": [["Ba", "2a", 0, 0, 0], ["Ba", "4i", 0, 0, 0.2014], ["Ba", "4i", 0, 0, 0.4066], ["Te", "4j", 0.5, 0, 0.0997], ["Te", "4j", 0.5, 0, 0.3032], ["Se", "2d", 0.5, 0, 0.5]], "relaxed_in": "r²SCAN+rVV10", "starting_structure": "a calculated one from the Alexandria database"}, "ground_state": {"method": "r²SCAN+rVV10", "program": "dft", "energy_above_hull_meV_per_atom": 12, "magnetic_order": "none"}, "notes_on_the_results": {"notes": ["Where the asymmetry is near 1, Vzz's sign and axis say little."]}, "run_times": {"this_property": ["r²SCAN+rVV10 single point with electric field gradients (10 atoms, 96 k-points): 37 s on 4 vCPUs (AMD EPYC)."]}}